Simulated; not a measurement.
{"formula": "Y2ScMg8", "space_group": "C2/m", "property": "electric field gradients and quadrupole couplings", "method": {"name": "r²SCAN", "program": "dft", "known_error": "In our tests on 74 crystals, 83 quadrupole couplings of various elements lay typically 10% from the measured ones, and within 25% four times in five, though small ones can be far off."}, "notes": ["The gradients are for atoms at rest. Vzz is the tensor's principal value of largest size. A coupling is the size of eQVzz/h, for the isotope's tabulated quadrupole moment Q (Stone, IAEA, INDC(NDS)-0833, 2021). A site's number counts its element's sites in the structure's order."], "caution": "Some of these results are doubtful; see the notes after them.", "structure": {"cell": {"a": 15.816, "b": 4.986, "c": 7.168, "beta": 107.61}, "sites": [["Y", "4i", 0.2776, 0, 0.3532], ["Sc", "2a", 0, 0, 0], ["Mg", "4i", 0.087, 0, 0.4509], ["Mg", "4i", 0.1701, 0, 0.888], ["Mg", "4i", 0.3599, 0, 0.8558], ["Mg", "4i", 0.476, 0, 0.2779]], "relaxed_in": "r²SCAN", "starting_structure": "a calculated one from the Alexandria database"}, "values": {"sites": {"Y": {"Vzz_1e21_V_per_m2": 2.48, "asymmetry": 0.16}, "Sc": {"Vzz_1e21_V_per_m2": 0.85, "asymmetry": 0.72, "Vzz_axis": "at 40° to its shortest bond (to Mg)", "isotope": "45Sc", "quadrupole_coupling_size_MHz": 4.51, "highest_NQR_line_MHz": 0.913}, "Mg1": {"Vzz_1e21_V_per_m2": 0.48, "asymmetry": 0.57, "isotope": "25Mg", "quadrupole_coupling_size_MHz": 2.33, "highest_NQR_line_MHz": 0.662}, "Mg2": {"Vzz_1e21_V_per_m2": 0.65, "asymmetry": 0.11, "isotope": "25Mg", "quadrupole_coupling_size_MHz": 3.11, "highest_NQR_line_MHz": 0.931}, "Mg3": {"Vzz_1e21_V_per_m2": 0.59, "asymmetry": 0.39, "isotope": "25Mg", "quadrupole_coupling_size_MHz": 2.84, "highest_NQR_line_MHz": 0.828}, "Mg4": {"Vzz_1e21_V_per_m2": 0.34, "asymmetry": 0.99, "isotope": "25Mg", "quadrupole_coupling_size_MHz": 1.64, "highest_NQR_line_MHz": 0.434}}}, "ground_state": {"method": "r²SCAN", "program": "dft", "energy_above_hull_meV_per_atom": 52, "magnetic_order": "none"}, "notes_on_the_results": {"notes": ["At Y, Mg1, Mg2, Mg3 and Mg4, a coarser mesh of k-points may change the gradient by up to a quarter, or by 0.04 × 10²¹ V/m² where it is small.", "Where the asymmetry is near 1, Vzz's sign and axis say little."]}, "run_times": {"this_property": ["r²SCAN single point with electric field gradients, 2 runs (11 atoms): 13 s (360 k-points) and 21 s (800 k-points) on 16 vCPUs."]}}